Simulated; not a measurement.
{"fragment": "CH3CH(CH3)NCCH3", "formula": "C5H10N", "face": "CoSi₂(110)", "about": "Part of a network of reactions for the thermal atomic layer deposition of CoSi2 on itself. The slab was cut from the crystal at rev-vdW-DF2's lattice (a = 5.349 Å), and is 7.6 Å thick, with its lowest 60% of atoms held and Co and Si outermost. In rev-vdW-DF2 its surface energy is 16% above that of the lowest face that was tried, (111), at chemical potentials midway between those of the film's equilibria with its two neighbouring solids. In rev-vdW-DF2's tests of this slab with Cl, CO and an adatom, a finer k-mesh than the energies' moved an energy of adsorption by up to 0.03 eV (1.8%), a wider cell (where the site was the same) by 0.02 eV (1.3%), and more held layers by 0.03 eV (1.8%), where the percentages are of those energies' mean size.", "method": "Plane-wave PAW DFT. rev-vdW-DF2 made the structures and vibrations, from starts that learned potentials proposed, and r²SCAN+rVV10, optB88-vdW and RPBE are single points on those structures. optB88-vdW is close kin to rev-vdW-DF2, so their agreement shows little, and RPBE has no dispersion, so it binds large fragments too weakly. A star marks what is adsorbed. Each fragment is alone in its cell on a clean face, where a film that grows is crowded and rough. Energies are electronic, with no zero-point energy unless they say so. The slab is Co30Si60, with its lowest 54 atoms held, in a cell of 1.21 nm² by 25 Å, with a dipole correction. Its k-mesh is 2×2 shifted for structures and 3×3 shifted for energies, which are extrapolated from a Gaussian smearing of 0.2 eV. Each energy had a search for lower electronic states. rev-vdW-DF2's also tested for a magnet, and the other methods have spin only where it found one. Free molecules and solids were relaxed in rev-vdW-DF2 too, in cells and meshes of their own, and each method has one cutoff for them and the slab. Atoms count as bonded within 1.22 times the sum of their covalent radii plus 0.1 Å, and hollows of different stacking aren't told apart. Wavenumbers are with the slab held still, so by the reduced mass the stretch of a bond to one of its atoms is too low, by up to about half where that atom is much the lighter.", "search": "The learned potential PET-MAD relaxed 112 starts, which were made by docking it at random sites. It then tried 96 changes to the lowest. Another learned potential relaxed 144 more starts. DFT relaxed 5 of the proposed structures.", "known_errors": ["Against 9 binding energies of H, O and small molecules on Ru, Rh and Ir, derived from measurements, the mean absolute error was 0.33 eV (29% of the mean size) in rev-vdW-DF2, 0.49 (43%) in r²SCAN+rVV10, 0.33 (29%) in optB88-vdW and 0.29 (25%) in RPBE. In rev-vdW-DF2, all of them were too strong. RPBE's error is mostly that of NH₃ and two alkanes, which it binds too weakly or not at all. In rev-vdW-DF2, 7 differences between them of over 0.2 eV (0.61 on average) were 25% off, and 100% had the right sign. So rev-vdW-DF2 missed our pass mark (0.2 eV and 25%, with differences under 50% off and 85% right in sign). Trends between faces are barely tested. No measured case had a halogen, a precursor or a large ligand, or was on Mo or a compound.", "A random 75 early fragments were searched again, about three times as hard and from another seed. In rev-vdW-DF2 that found a state over 0.1 eV lower (3% of a mean formation energy) in 6 of them, by at most 0.8 eV. The larger ones among them had had about 50 to 65 starts on PET-MAD, where later ones have 112."], "formation_energy_eV": {"reaction": "5 CH4(g) + NH3(g) → CH3CH(CH3)NCCH3* + 6.5 H2(g)", "rev-vdW-DF2": 3.02, "r²SCAN+rVV10": 3.43, "optB88-vdW": 2.86, "RPBE": 4.97, "range": "2.11 eV, 59% of their mean size (0.57 eV without RPBE)", "signs": "agree"}, "in_rev-vdW-DF2": {"bonded": "C to 1 Si; N to 1 Si", "bonds_to_the_slab_Å": {"C5–Si(s)": [1.89], "N6–Si(s)": [1.89]}, "own_bonds_Å": {"C1–C5": 1.5, "C5–N6": 1.32, "N6–C7": 1.49, "C7–C9": 1.53, "C7–C13": 1.53}, "bader_charge_e": -0.94, "bader_charges_e": {"C1": 0.01, "C5": -0.06, "N6": -1.37, "C7": 0.32, "C9": 0.01, "C13": 0.01}, "work_function_eV": {"clean": 5.09, "with_it": 4.04}, "largest_move_of_a_slab_atom_Å": 0.3, "poses_and_their_eV_above_it_on_the_structures_mesh": [["C to 1 Si; N to 1 Si", 0.0], ["C to 1 Si; N to 1 Si", 0.04], ["C to 1 Co and 1 Si; N to 1 Co and 1 Si", 0.18], ["C to 1 Co and 1 Si; N to 1 Si", 0.19], ["C to 1 Co; N to 1 Si", 0.24]], "structure_Å": "C1 0.00 0.00 2.89; H2 0.45 -0.77 3.54; H3 -1.01 -0.33 2.62; H4 -0.09 0.93 3.47; C5 0.82 0.21 1.65; N6 2.08 0.60 1.68; C7 2.78 0.88 2.97; H8 2.06 0.65 3.77; C9 3.13 2.37 3.08; H10 3.84 2.68 2.30; H11 2.23 2.99 3.00; H12 3.60 2.56 4.06; C13 3.98 -0.04 3.16; H14 4.76 0.14 2.40; H15 3.68 -1.10 3.08; H16 4.43 0.13 4.15; Si(s) 0.10 -0.09 -0.07; Si(s) 2.90 0.82 0.00"}, "run_times": ["a search for a fragment's poses with the learned potential PET-MAD (106 atoms): 957 s on 16 vCPUs (Intel Xeon).", "relaxations with a learned potential, and not DFT (106 atoms): 27 s on one shared H100.", "rev-vdW-DF2 relaxation of a slab, 6 runs (90 to 106 atoms): 25 to 367 s each on 16 vCPUs (AMD EPYC, Intel Xeon).", "rev-vdW-DF2 single point on a slab, with a search for lower electronic states, 3 runs (90 to 106 atoms): 59 to 470 s each on 16 vCPUs (AMD EPYC, Intel Xeon).", "r²SCAN+rVV10 single point on a slab, with a search for lower electronic states, 2 runs (90 to 106 atoms): 132 to 204 s each on 16 vCPUs (AMD EPYC).", "optB88-vdW single point on a slab, with a search for lower electronic states, 2 runs (90 to 106 atoms): 53 to 154 s each on 16 vCPUs (AMD EPYC, Intel Xeon).", "RPBE single point on a slab, with a search for lower electronic states, 2 runs (90 to 106 atoms): 38 to 40 s each on 16 vCPUs (AMD EPYC).", "rev-vdW-DF2 force constants of an adsorbate by finite differences in the DFT code, 3 runs (106 atoms): 600 to 1,754 s each on 16 vCPUs (Intel Xeon)."]}